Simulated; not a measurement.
{"formula": "K5NaO2Se", "space_group": "P4/mmm", "property": "refractive index and optical absorption", "method": {"name": "r²SCAN+rVV10 by independent particles, moved to HSE06's gap, without excitons, local fields, phonons or spin–orbit coupling", "program": "dft", "known_error": "In our tests on 54 crystals with direct gaps over 1.2 eV, it missed the refractive index measured below the gap by 3% on average, while Abbe numbers were about a quarter too high, and absorption near the edge was often only half the measured."}, "notes": ["The onsets share the error of HSE06's gap. In our tests on 150 semiconductors to which it gave 1 to 4 eV, HSE06 missed the measured gap by 0.3 eV on average, and was up to about 1 eV too narrow in ionic ones."], "caution": "The crystal's structure or ground state is in some doubt; see the notes after the results.", "structure": {"cell": {"a": 5.143, "c": 9.866}, "sites": [["K", "1a", 0, 0, 0], ["K", "4i", 0, 0.5, 0.2253], ["Na", "1b", 0, 0, 0.5], ["O", "2g", 0, 0, 0.2807], ["Se", "1c", 0.5, 0.5, 0]], "relaxed_in": "r²SCAN+rVV10", "starting_structure": "a calculated one from the Alexandria database"}, "values": {"refractive_index_at_long_wavelengths": 1.74, "electronic_permittivity": 3.03, "refractive_index_at_589_nm": 2.02, "refractive_index_at_589_nm_by_polarisation": {"across c": 2.03, "along c": 2.01}, "birefringence_at_long_wavelengths": 0.017, "birefringence_at_589_nm": 0.024, "abbe_number": null, "onset_of_direct_absorption_at_1_per_μm_eV": 2.04, "onset_above_band_gap_eV": 0.06, "onset_of_direct_absorption_at_10_per_μm_eV": 2.71, "direct_absorption_at_589_nm_per_μm": 2.5, "efficiency_of_an_ideal_solar_cell_0.5_μm_thick_by_direct_absorption_percent": 21.2}, "ground_state": {"method": "r²SCAN+rVV10", "program": "dft", "energy_above_hull_meV_per_atom": 50, "magnetic_order": "none"}, "notes_on_the_results": {"notes": ["Every transition is moved up by 0.95 eV, which makes the least direct gap 1.99 eV, as in HSE06. That is also its band gap, to within 0.02 eV.", "The transition across r²SCAN+rVV10's least direct gap, at Γ, is forbidden or nearly so: its Kane energy 2|p|²/m is under 0.01 eV. No transition at that point up to 3.0 eV higher has a mean Kane energy of 1 eV.", "Some polarisation reaches 1 per μm at 2.03 eV, and at 2.20 eV all of them do, a spread of 0.17 eV. By axis, it is first reached at 2.03 eV across c and 2.20 eV along c.", "Up to 9 eV, the mean ε₂, smoothed by 0.1 eV, has peaks of 1.3 at 2.6 eV, 1.5 at 3.7 eV, 2.3 at 6.1 eV and 3.7 at 7.1 eV.", "Light of 589 nm lies above the direct gap, so the index there is the real part of a complex one, which we haven't tested and which can change fast with the wavelength. The mean index doesn't rise from 656 nm to 486, where it is 1.90 and 1.87, so it has no Abbe number.", "Sunlight (AM1.5G) offers 15.0 mA/cm² above the band gap of 1.98 eV, of which a film 500 nm thick on a mirror, with no reflection at its front, absorbs 13.7. With only the radiative loss of a perfect absorber with that gap, a film's efficiency would be 21.2%.", "The remaining notes are on the crystal's structure and ground state.", "At its size, the gap in r²SCAN+rVV10 is typically 20 to 40% too narrow, by our tests, and can be under half the real one."]}, "run_times": {"this_property": ["HSE06 single point (9 atoms, 64 k-points): 23 s on 16 vCPUs (Intel Xeon).", "r²SCAN+rVV10 single point with independent-particle optics (9 atoms, 64 k-points, 88 bands, k·p interpolation between the k-points): 41 s on 4 vCPUs (Intel Xeon).", "r²SCAN+rVV10 single point with independent-particle optics (9 atoms, 64 k-points, 1 k-point for the optics, 15 empty bands): 21 s on 4 vCPUs (Intel Xeon).", "Together these used 10 vCPU-minutes."]}}